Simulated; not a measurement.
{"material": "amorphous Be₂Nb₂O₇ on 4H-SiC", "family": "amorphous insulators on GaN and silicon carbide", "design": {"channel": "4H-SiC", "host": "Nb", "guest": "Be", "share": 0.5, "nitrogen": 0}, "what": "one cell of amorphous Be₂Nb₂O₇", "formula": "Be20Nb20O70", "method": "Quenched from the melt with the learned potential PET-MAD, which also gave the vibrations, and relaxed with its cell in r²SCAN (our DFT code). The gap with vibrations is from one snapshot, so its difference from the gap at rest is noisy. A gap is at Γ. It passes over one filled level for every 20 anions, and up to as many empty ones that are spread over fewer than ten atoms. The number of empty levels that are passed over is 1 in r²SCAN, 1 in HSE06, and in dielectric-dependent PBE0 1 at rest and 3 in the snapshot. So those four gaps may not all end on the same level. With 1 empty level passed over in each, and the same filled ones, the gaps would be 3.79, 4.87, 6.27 and 5.89 eV. Our DFT code is version 0.2.0, and VASP is version 6.6.1, in our patched build r10. PET-MAD gives forces in two ways, as the gradient of its energy and by a quicker direct prediction, which needn't agree with it. This cell was quenched with the gradient, and the glasses in the method's own check against measurements with the direct forces. The optical permittivity is from r²SCAN in VASP.", "check_against_measurements": {"summary": "Barriers for holes were compared with 18 photoemission values from three groups, mostly of simple oxides on GaN. A change of insulator within one group's values was 0.63 eV off, against 1.03 eV for predicting no change, but among the metal oxides alone it was hardly better than predicting no change. Barriers for electrons failed the same check (1.6 eV off, no better than no change), and oxynitrides, the interface's own dipole and the other properties are unchecked.", "properties": {"barrier for holes": {"bar": "missed, with an error in a change of 0.63 eV, where 0.5 was allowed and predicting no change gives 1.03", "least_change_taken_as_resolved": "0.65 eV"}}, "failed": {"barrier for electrons": "an error in a change of 1.63 eV, against a bar of 0.50 and 1.60 for predicting no change"}}, "known_limit": "Against 12 measured cases on GaN and SiC, ten of this method's conduction edges were within about 0.8 eV, as often high as low. MgO's was about 3 eV too low, and that of an oxide of Al and Ti 1.5 eV too high. So a change in the barrier for electrons between insulators was no better than predicting none.", "caveats": ["By our own rule, a cell is partly crystallised if its cations' strongest Bragg peak is over half a perfect crystal's. Glassy ones have 0.15 to 0.4 of it, and some lie between.", "The hybrid's gaps of these glasses can miss those of real films by about 2 eV either way. Silica's is 9.9 eV against a measured 8.9 (Afanas'ev and Stesmans, 2000), and MgO's barriers on GaN are 2.3 eV for holes and 0.1 for electrons, against a measured 1.2 and 2.8 (Supardan and colleagues, 2019)."], "quench_ps": 13.8, "partly_crystallised": false, "density_g_cm3": 3.116, "optical_permittivity_zz": 3.153, "gap_ev": {"r2scan": 3.785, "hse06": 4.868, "dielectric_dependent_pbe0": 6.273, "dielectric_dependent_pbe0_with_vibrations": 6.191}, "cations": {"Be": {"anions_around": 3.35, "median_bond_angstrom": 1.579}, "Nb": {"anions_around": 5.2, "median_bond_angstrom": 1.939}}, "largest_force_left_ev_angstrom": 0.044, "structure_from_learned_potential": {"lattice_angstrom": [[11.972, 0.0, 0.0], [0.0, 11.972, 0.0], [0.0, 0.0, 11.972]], "sites_fractional": [["O", 0.7578, 0.7122, 0.673], ["O", 0.5675, 0.561, 0.3521], ["O", 0.8396, 0.8217, 0.4923], ["O", 0.4124, 0.7361, 0.3919], ["O", 0.3135, 0.0162, 0.7249], ["Be", 0.2889, 0.4686, 0.603], ["O", 0.5468, 0.5937, 0.7239], ["O", 0.4408, 0.989, 0.3784], ["O", 0.6009, 0.1988, 0.2472], ["Nb", 0.079, 0.9404, 0.2196], ["O", 0.5868, 0.3222, 0.815], ["Be", 0.2207, 0.8047, 0.5644], ["O", 0.2146, 0.9667, 0.2948], ["O", 0.7841, 0.3195, 0.9359], ["Be", 0.5854, 0.3332, 0.2397], ["O", 0.8216, 0.5302, 0.739], ["Be", 0.6315, 0.0099, 0.6655], ["Nb", 0.6747, 0.1289, 0.1118], ["Be", 0.2366, 0.2218, 0.975], ["Nb", 0.1695, 0.6, 0.2723], ["Be", 0.9628, 0.7103, 0.194], ["O", 0.5209, 0.4901, 0.5329], ["O", 0.272, 0.2654, 0.3437], ["Be", 0.51, 0.9193, 0.128], ["O", 0.918, 0.8697, 0.6959], ["O", 0.5137, 0.9819, 0.6031], ["O", 0.6256, 0.9639, 0.797], ["O", 0.8683, 0.4659, 0.1971], ["O", 0.9724, 0.8257, 0.1333], ["O", 0.6986, 0.9838, 0.3861], ["O", 0.0056, 0.0706, 0.2051], ["Be", 0.1598, 0.3524, 0.6242], ["O", 0.6878, 0.3365, 0.5568], ["O", 0.1533, 0.4872, 0.6509], ["O", 0.6892, 0.3847, 0.3234], ["O", 0.8139, 0.174, 0.157], ["Nb", 0.9369, 0.9526, 0.8176], ["Nb", 0.681, 0.6265, 0.7844], ["Nb", 0.1893, 0.9604, 0.9276], ["O", 0.0904, 0.0289, 0.8044], ["Nb", 0.0008, 0.4413, 0.1268], ["O", 0.2876, 0.3134, 0.8918], ["O", 0.3387, 0.1508, 0.5241], ["O", 0.2705, 0.2544, 0.1005], ["O", 0.4399, 0.191, 0.7872], ["Nb", 0.6617, 0.8975, 0.9238], ["O", 0.0378, 0.882, 0.9294], ["Be", 0.3498, 0.1019, 0.812], ["Nb", 0.3692, 0.0123, 0.5799], ["O", 0.257, 0.3566, 0.5432], ["O", 0.4562, 0.3602, 0.227], ["O", 0.17, 0.9495, 0.0799], ["O", 0.5348, 0.8877, 0.0078], ["Nb", 0.9626, 0.7453, 0.4339], ["Be", 0.7489, 0.4245, 0.217], ["O", 0.7059, 0.5107, 0.908], ["Nb", 0.1013, 0.6376, 0.6477], ["Nb", 0.0361, 0.1959, 0.8008], ["Be", 0.6444, 0.2168, 0.5699], ["O", 0.1611, 0.4459, 0.189], ["O", 0.1077, 0.7587, 0.526], ["O", 0.3803, 0.4457, 0.7089], ["Nb", 0.6651, 0.4574, 0.4656], ["Nb", 0.3039, 0.3438, 0.2191], ["O", 0.2229, 0.745, 0.2675], ["Nb", 0.627, 0.3766, 0.9729], ["O", 0.0204, 0.8691, 0.3519], ["O", 0.9544, 0.639, 0.5846], ["O", 0.6578, 0.3975, 0.1278], ["Nb", 0.4294, 0.5837, 0.4116], ["Be", 0.4586, 0.5352, 0.6407], ["O", 0.1198, 0.2456, 0.682], ["O", 0.0452, 0.6134, 0.1624], ["Be", 0.1996, 0.7517, 0.7965], ["O", 0.3482, 0.5767, 0.5563], ["O", 0.727, 0.9391, 0.6074], ["O", 0.9456, 0.3328, 0.7798], ["Be", 0.2923, 0.257, 0.4722], ["Be", 0.9436, 0.8489, 0.0104], ["Nb", 0.34, 0.8702, 0.3254], ["Be", 0.8032, 0.8343, 0.6302], ["Be", 0.57, 0.2035, 0.7624], ["Be", 0.75, 0.9232, 0.4852], ["O", 0.4122, 0.8696, 0.194], ["O", 0.5846, 0.008, 0.1848], ["O", 0.9992, 0.2905, 0.1412], ["O", 0.5825, 0.1708, 0.4658], ["Be", 0.8313, 0.6042, 0.6205], ["O", 0.2822, 0.094, 0.9251], ["O", 0.2368, 0.741, 0.6749], ["Nb", 0.8612, 0.4294, 0.8634], ["O", 0.9661, 0.4758, 0.9737], ["O", 0.6392, 0.146, 0.6756], ["O", 0.2904, 0.891, 0.504], ["O", 0.101, 0.217, 0.9344], ["Be", 0.941, 0.178, 0.1678], ["O", 0.8964, 0.1039, 0.8008], ["O", 0.0853, 0.5952, 0.3937], ["O", 0.77, 0.554, 0.5141], ["O", 0.4787, 0.4331, 0.9558], ["Nb", 0.5775, 0.0709, 0.3533], ["O", 0.6651, 0.7363, 0.8893], ["O", 0.8414, 0.8722, 0.9275], ["Nb", 0.4173, 0.3527, 0.8289], ["O", 0.5954, 0.2202, 0.013], ["O", 0.721, 0.0191, 0.0111], ["O", 0.3162, 0.5229, 0.312], ["O", 0.0895, 0.6762, 0.7948], ["O", 0.253, 0.8316, 0.8807], ["O", 0.9016, 0.6914, 0.3053]]}, "structure_after_r2scan": {"lattice_angstrom": [[11.963, 0.075, -0.423], [0.075, 11.692, 0.329], [-0.423, 0.329, 12.057]], "sites_fractional": [["O", 0.7563, 0.7138, 0.6669], ["O", 0.5632, 0.5686, 0.344], ["O", 0.8421, 0.8371, 0.4975], ["O", 0.4171, 0.7444, 0.3892], ["O", 0.3318, 0.996, 0.7325], ["Be", 0.2865, 0.4676, 0.5892], ["O", 0.5437, 0.5951, 0.7105], ["O", 0.4398, 0.9972, 0.3778], ["O", 0.5969, 0.2054, 0.2425], ["Nb", 0.0806, 0.936, 0.2221], ["O", 0.5872, 0.3172, 0.812], ["Be", 0.2265, 0.7961, 0.5716], ["O", 0.2121, 0.9815, 0.3019], ["O", 0.7872, 0.3112, 0.9362], ["Be", 0.5833, 0.3435, 0.2288], ["O", 0.8104, 0.5238, 0.7335], ["Be", 0.6362, 0.013, 0.6713], ["Nb", 0.6766, 0.1188, 0.1217], ["Be", 0.242, 0.2127, 0.9723], ["Nb", 0.1627, 0.6092, 0.273], ["Be", 0.946, 0.7135, 0.2009], ["O", 0.5228, 0.4861, 0.5246], ["O", 0.2859, 0.2658, 0.3387], ["Be", 0.5094, 0.9197, 0.1346], ["O", 0.9347, 0.8489, 0.7017], ["O", 0.5239, 0.9745, 0.6015], ["O", 0.6201, 0.9822, 0.8093], ["O", 0.8673, 0.4653, 0.1938], ["O", 0.9599, 0.8307, 0.1376], ["O", 0.7037, 0.0179, 0.4077], ["O", 0.0042, 0.0677, 0.1955], ["Be", 0.1598, 0.3493, 0.6146], ["O", 0.6987, 0.3369, 0.5506], ["O", 0.1594, 0.4833, 0.6455], ["O", 0.6891, 0.3924, 0.3174], ["O", 0.8104, 0.1789, 0.1723], ["Nb", 0.9362, 0.9462, 0.8107], ["Nb", 0.677, 0.6301, 0.7768], ["Nb", 0.1896, 0.9515, 0.9377], ["O", 0.0929, 0.0171, 0.8006], ["Nb", 0.9971, 0.4459, 0.1254], ["O", 0.2881, 0.3042, 0.883], ["O", 0.332, 0.1439, 0.5307], ["O", 0.2727, 0.2547, 0.096], ["O", 0.4435, 0.1787, 0.7924], ["Nb", 0.6599, 0.8972, 0.9319], ["O", 0.0323, 0.8823, 0.9385], ["Be", 0.3591, 0.0836, 0.8193], ["Nb", 0.3747, 0.0015, 0.5879], ["O", 0.2484, 0.3557, 0.5302], ["O", 0.4541, 0.3763, 0.2152], ["O", 0.1702, 0.9432, 0.0878], ["O", 0.5406, 0.8853, 0.0199], ["Nb", 0.9567, 0.7498, 0.4395], ["Be", 0.751, 0.4214, 0.2128], ["O", 0.7076, 0.5111, 0.9038], ["Nb", 0.1023, 0.6334, 0.6578], ["Nb", 0.0408, 0.19, 0.7946], ["Be", 0.6347, 0.2257, 0.5657], ["O", 0.1588, 0.4531, 0.1853], ["O", 0.1069, 0.7571, 0.535], ["O", 0.3837, 0.435, 0.6938], ["Nb", 0.6667, 0.4626, 0.4562], ["Nb", 0.3033, 0.3477, 0.2104], ["O", 0.2071, 0.7619, 0.2642], ["Nb", 0.6309, 0.373, 0.9656], ["O", 0.0194, 0.8704, 0.3557], ["O", 0.9519, 0.6358, 0.5889], ["O", 0.6575, 0.3967, 0.1201], ["Nb", 0.4291, 0.5866, 0.405], ["Be", 0.4592, 0.5295, 0.6284], ["O", 0.117, 0.2438, 0.6763], ["O", 0.0294, 0.6196, 0.1677], ["Be", 0.2072, 0.7384, 0.8085], ["O", 0.3478, 0.5783, 0.5443], ["O", 0.7432, 0.9481, 0.628], ["O", 0.9536, 0.3339, 0.7873], ["Be", 0.2914, 0.255, 0.4683], ["Be", 0.9366, 0.8543, 0.0133], ["Nb", 0.3416, 0.8827, 0.3229], ["Be", 0.8138, 0.832, 0.6352], ["Be", 0.5707, 0.196, 0.7635], ["Be", 0.7594, 0.9451, 0.5035], ["O", 0.402, 0.8839, 0.19], ["O", 0.5854, 0.0037, 0.1989], ["O", 0.9978, 0.2911, 0.1356], ["O", 0.5583, 0.1947, 0.4613], ["Be", 0.8265, 0.6041, 0.6185], ["O", 0.2918, 0.0795, 0.9278], ["O", 0.2412, 0.7328, 0.6885], ["Nb", 0.8612, 0.4241, 0.8618], ["O", 0.961, 0.486, 0.9711], ["O", 0.6339, 0.1511, 0.6717], ["O", 0.2966, 0.8821, 0.51], ["O", 0.1082, 0.1964, 0.9331], ["Be", 0.9371, 0.1799, 0.1673], ["O", 0.9001, 0.1036, 0.7827], ["O", 0.0885, 0.6006, 0.3943], ["O", 0.7672, 0.5646, 0.5062], ["O", 0.481, 0.4297, 0.9424], ["Nb", 0.572, 0.0892, 0.3587], ["O", 0.6577, 0.7418, 0.8763], ["O", 0.8365, 0.875, 0.9201], ["Nb", 0.4163, 0.3427, 0.8227], ["O", 0.5984, 0.212, 0.0118], ["O", 0.729, 0.0047, 0.0348], ["O", 0.3127, 0.5298, 0.3068], ["O", 0.1002, 0.6578, 0.8058], ["O", 0.2491, 0.8181, 0.8983], ["O", 0.8905, 0.6974, 0.3117]]}, "run_times": ["r²SCAN and HSE06 on the channel's crystal in our DFT code (8 atoms): 8 s on 16 vCPUs (Intel Xeon).", "melt and quench of the insulator on the channel with PET-MAD, 10 runs (290 atoms): 595 to 2,209 s each on 16 vCPUs (AMD EPYC, Intel Xeon).", "r²SCAN relaxation of the stack in our DFT code, 10 runs (386 atoms): 203 to 293 s each on 16 vCPUs (Intel Xeon).", "melt, quench and vibrations of the glass with PET-MAD, on its energy's gradient, 6 runs (110 atoms): 6,662 to 7,071 s each on 4 vCPUs (AMD EPYC).", "r²SCAN relaxation of the glass in our DFT code, 6 runs (110 atoms): 147 to 1,696 s each on 16 vCPUs (AMD EPYC, Intel Xeon).", "levels of the glass in our DFT code, once with HSE06 and twice with dielectric-dependent PBE0, 6 runs (110 atoms): 192 to 618 s each on 16 vCPUs (AMD EPYC)."]}